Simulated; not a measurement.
{"formula": "Y4Pd15Sn", "space_group": "P4/mmm", "property": "orbital make-up of the electronic states", "method": {"name": "r²SCAN, with Löwdin's projections of the states", "program": "our DFT code", "known_error": "In our tests on 61 crystals, our DFT code and VASP agreed within 0.05 eV on a centre and 1 point on a share nine times in ten, but another choice of orbitals often changes a share by 10 to 60% of itself, and typically moves a centre by 0.1 eV, or by 0.3 for an early metal's d and 0.7 for a metal's p."}, "notes": ["Our DFT code projects the states on free atoms' orbitals, made orthogonal by Löwdin's method, and our own script averages over energy, so counts and shares are approximate.", "A shell's centre is the mean energy of the middle 80% of its filled states, over all its element's atoms, and its marks are the means around their 10% and 90% points. Its count includes its share of the bonds, so a formally empty shell has one too.", "Energies are from the Fermi level, and states are counted down to −12 eV, or −17 for Y 4d, Sn 5s and Sn 5p. A shell may have gaps between its marks, so its centre is a mean and needn't be a level. Weight in a distant band can pull a mark far out, and the centre too.", "Densities of states are of both spins, and are converged to about 5%, except beside narrow peaks and in dips. Those at the Fermi level are averaged over about 0.1 eV, so beside a steep edge they take in its tail.", "The rest of the states lies in shells that aren't named, such as most elements' outer s, or in no orbital, as between the atoms. Most metals' empty p shells aren't projected on, so their neighbours' counts and shares take in part of that weight.", "The d shell of Y is wide enough to take in part of the neighbours' states, so its weight in the filled states and at the Fermi level can be too high.", "These states are calculated without spin–orbit coupling, which would split Sn 5p."], "values": {"filled_shells": {"Y 4d": {"electrons_per_atom": 2.0, "centre_eV": -2.77, "lower_mark_eV": -4.4, "upper_mark_eV": -0.6}, "Pd 4d": {"electrons_per_atom": 9.4, "centre_eV": -2.61, "lower_mark_eV": -4.2, "upper_mark_eV": -1.0}, "Sn 5s": {"electrons_per_atom": 1.4, "centre_eV": -7.56, "lower_mark_eV": -9.4, "upper_mark_eV": -1.0}, "Sn 5p": {"electrons_per_atom": 2.3, "centre_eV": -4.35, "lower_mark_eV": -5.6, "upper_mark_eV": -1.5}}, "states_at_the_fermi_level_per_eV_per_atom": 0.26, "mean_states_per_eV_per_atom_in_ranges_from_the_fermi_level": {"−1.5 to 0 eV": 1.03, "−0.3 to 0 eV": 0.5, "0 to 0.3 eV": 0.25, "0 to 1.5 eV": 0.21}, "shares_at_the_fermi_level_percent": {"Pd 4d": 35, "Y 4d": 22, "Sn 5p": 5, "the rest": 37}, "states_at_the_fermi_level_per_eV_per_atom_of_its_element": {"Y 4d": 0.3, "Pd 4d": 0.12, "Sn 5s": 0.02, "Sn 5p": 0.27}}, "structure": {"cell": {"a": 4.085, "c": 20.308}, "sites": [["Y", "2g", 0, 0, 0.1974], ["Y", "2g", 0, 0, 0.3992], ["Pd", "1c", 0.5, 0.5, 0], ["Pd", "2e", 0, 0.5, 0.5], ["Pd", "2h", 0.5, 0.5, 0.1958], ["Pd", "2h", 0.5, 0.5, 0.3985], ["Pd", "4i", 0, 0.5, 0.0945], ["Pd", "4i", 0, 0.5, 0.2977], ["Sn", "1a", 0, 0, 0]], "relaxed_in": "r²SCAN", "starting_structure": "a calculated one from the Alexandria database"}, "ground_state": {"method": "r²SCAN", "program": "our DFT code", "energy_above_hull_meV_per_atom": 2, "magnetic_order": "none"}, "notes_on_the_results": {"notes": ["Within 1.5 eV of the Fermi level the density of states, per eV and atom and averaged over about 0.1 eV, is highest (1.82) at the lower end of that range. Within 1.5 eV of the Fermi level it is lowest (0.12) at +0.90 eV."]}, "run_times": {"this_property": ["Our DFT code, r²SCAN single point with density of states (20 atoms, 243 k-points, 1,024-point k-mesh for the density of states): 47 s on 16 vCPUs (AMD EPYC)."]}}